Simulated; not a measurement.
{"series": "Responses to fields and strains: Hf0.5Zr0.5O2 with n uncompensated anion vacancies, in a cell of 32 formula units, as a (111) film at 0% strain", "what_changes": "the number n", "about": "These values are gathered from the members' own records, and the series may have further members that aren't given here. A pair of members is compared in the methods that have both. The methods disagree on it if two put it in opposite orders, each by more than any stated margin, and it's otherwise too close to tell if one is within that margin. Signs are counted likewise. A percentage is null where the mean size is within the margin. Agreement between methods doesn't show that they're right.", "quantities": [{"quantity": "the polar phase's static permittivity normal to the film", "methods_and_checks": ["DFT, for one domain at 0 K, from structures that the learned potential PET-MAD proposed. Each functional has its own relaxations. Against measurements, the static permittivity of stress-free cells in r²SCAN+rVV10 had errors of −31 to +145% (8 values) in HfO2 and its alloys and −11 to +27% (6 values) in ZrO2 and its alloys."], "members": [{"member": "n = 0 (Hf16Zr16O64)", "r²SCAN+rVV10": 23.0, "r²SCAN": 23.7, "PBEsol": 24.3, "LDA": 22.8}, {"member": "n = 1 (Hf16Zr16O63)", "r²SCAN+rVV10": 23.2, "r²SCAN": 23.9, "PBEsol": 24.4, "LDA": 23.0}, {"member": "n = 2 (Hf16Zr16O62)", "r²SCAN+rVV10": 22.9, "r²SCAN": 23.6, "PBEsol": 24.2, "LDA": 22.7}], "agreement": {"margin": 0.2, "all methods": {"on_each_member's_sign": {"agree": 3, "disagree": 0}, "on_each_pair's_order": {"agree": 0, "disagree": 0, "too_close_to_tell": 3}}, "r²SCAN against r²SCAN+rVV10": {"on_each_member's_sign": {"agree": 3, "disagree": 0}, "on_each_pair's_order": {"agree": 1, "disagree": 0, "too_close_to_tell": 2}, "mean_difference": 0.7, "mean_absolute_difference_as_percent_of_the_mean_size": 3.0, "mean_absolute_difference_in_changes_between_members_as_percent_of_their_mean_size": 0.0}, "PBEsol against r²SCAN+rVV10": {"on_each_member's_sign": {"agree": 3, "disagree": 0}, "on_each_pair's_order": {"agree": 0, "disagree": 0, "too_close_to_tell": 3}, "mean_difference": 1.27, "mean_absolute_difference_as_percent_of_the_mean_size": 5.5, "mean_absolute_difference_in_changes_between_members_as_percent_of_their_mean_size": 33.3}, "LDA against r²SCAN+rVV10": {"on_each_member's_sign": {"agree": 3, "disagree": 0}, "on_each_pair's_order": {"agree": 1, "disagree": 0, "too_close_to_tell": 2}, "mean_difference": -0.2, "mean_absolute_difference_as_percent_of_the_mean_size": 0.9, "mean_absolute_difference_in_changes_between_members_as_percent_of_their_mean_size": 0.0}}}, {"quantity": "the polar phase's e33, in C/m²", "methods_and_checks": ["DFT, for one domain at 0 K, from structures that the learned potential PET-MAD proposed. Each functional has its own relaxations. Signs are for an axis along the polarisation, as counted from the fluorite structure. This quantity wasn't checked against measurements in HfO2 or ZrO2."], "members": [{"member": "n = 0 (Hf16Zr16O64)", "r²SCAN+rVV10": -1.51, "r²SCAN": -1.37, "PBEsol": -1.44, "LDA": -1.61}, {"member": "n = 1 (Hf16Zr16O63)", "r²SCAN+rVV10": -1.68, "r²SCAN": -1.51, "PBEsol": -1.6, "LDA": -1.79}, {"member": "n = 2 (Hf16Zr16O62)", "r²SCAN+rVV10": -1.85, "r²SCAN": -1.67, "PBEsol": -1.77, "LDA": -1.98}], "agreement": {"margin": 0.015, "all methods": {"on_each_member's_sign": {"agree": 3, "disagree": 0}, "on_each_pair's_order": {"agree": 3, "disagree": 0}}, "r²SCAN against r²SCAN+rVV10": {"on_each_member's_sign": {"agree": 3, "disagree": 0}, "on_each_pair's_order": {"agree": 3, "disagree": 0}, "mean_difference": 0.163, "mean_absolute_difference_as_percent_of_the_mean_size": 9.7, "mean_absolute_difference_in_changes_between_members_as_percent_of_their_mean_size": 11.8}, "PBEsol against r²SCAN+rVV10": {"on_each_member's_sign": {"agree": 3, "disagree": 0}, "on_each_pair's_order": {"agree": 3, "disagree": 0}, "mean_difference": 0.0767, "mean_absolute_difference_as_percent_of_the_mean_size": 4.6, "mean_absolute_difference_in_changes_between_members_as_percent_of_their_mean_size": 2.9}, "LDA against r²SCAN+rVV10": {"on_each_member's_sign": {"agree": 3, "disagree": 0}, "on_each_pair's_order": {"agree": 3, "disagree": 0}, "mean_difference": -0.113, "mean_absolute_difference_as_percent_of_the_mean_size": 6.7, "mean_absolute_difference_in_changes_between_members_as_percent_of_their_mean_size": 8.8}}}, {"quantity": "the polar phase's d33 with its plane clamped, in pm/V", "methods_and_checks": ["DFT, for one domain at 0 K, from structures that the learned potential PET-MAD proposed. Each functional has its own relaxations. Signs are for an axis along the polarisation, as counted from the fluorite structure. This quantity wasn't checked against measurements in HfO2 or ZrO2."], "members": [{"member": "n = 0 (Hf16Zr16O64)", "r²SCAN+rVV10": -2.18, "r²SCAN": -2.38, "PBEsol": -2.06, "LDA": -1.77}, {"member": "n = 1 (Hf16Zr16O63)", "r²SCAN+rVV10": -2.5, "r²SCAN": -2.67, "PBEsol": -2.31, "LDA": -2.06}, {"member": "n = 2 (Hf16Zr16O62)", "r²SCAN+rVV10": -2.65, "r²SCAN": -2.76, "PBEsol": -2.48, "LDA": -2.29}], "agreement": {"margin": 0.05, "all methods": {"on_each_member's_sign": {"agree": 3, "disagree": 0}, "on_each_pair's_order": {"agree": 3, "disagree": 0}}, "r²SCAN against r²SCAN+rVV10": {"on_each_member's_sign": {"agree": 3, "disagree": 0}, "on_each_pair's_order": {"agree": 3, "disagree": 0}, "mean_difference": -0.16, "mean_absolute_difference_as_percent_of_the_mean_size": 6.5, "mean_absolute_difference_in_changes_between_members_as_percent_of_their_mean_size": 19.1}, "PBEsol against r²SCAN+rVV10": {"on_each_member's_sign": {"agree": 3, "disagree": 0}, "on_each_pair's_order": {"agree": 3, "disagree": 0}, "mean_difference": 0.16, "mean_absolute_difference_as_percent_of_the_mean_size": 6.5, "mean_absolute_difference_in_changes_between_members_as_percent_of_their_mean_size": 14.9}, "LDA against r²SCAN+rVV10": {"on_each_member's_sign": {"agree": 3, "disagree": 0}, "on_each_pair's_order": {"agree": 3, "disagree": 0}, "mean_difference": 0.403, "mean_absolute_difference_as_percent_of_the_mean_size": 16.5, "mean_absolute_difference_in_changes_between_members_as_percent_of_their_mean_size": 17.0}}}, {"quantity": "the tetragonal phase's static permittivity normal to the film, with its fourfold axis at about 55° to the film's normal", "methods_and_checks": ["DFT, for one domain at 0 K, from structures that the learned potential PET-MAD proposed. Each functional has its own relaxations. Against measurements, the static permittivity of stress-free cells in r²SCAN+rVV10 had errors of −31 to +145% (8 values) in HfO2 and its alloys and −11 to +27% (6 values) in ZrO2 and its alloys."], "members": [{"member": "n = 0 (Hf16Zr16O64)", "r²SCAN+rVV10": 66.4, "r²SCAN": 85.7, "PBEsol": 68.5, "LDA": 48.3}, {"member": "n = 1 (Hf16Zr16O63)", "r²SCAN+rVV10": 66.1, "r²SCAN": 84.6, "PBEsol": 69.1, "LDA": 49.6}, {"member": "n = 2 (Hf16Zr16O62)", "r²SCAN+rVV10": 66.8, "r²SCAN": 85.6, "PBEsol": 70.0, "LDA": 50.6}], "agreement": {"margin": 0.5, "all methods": {"on_each_member's_sign": {"agree": 3, "disagree": 0}, "on_each_pair's_order": {"agree": 1, "disagree": 1, "too_close_to_tell": 1}}, "r²SCAN against r²SCAN+rVV10": {"on_each_member's_sign": {"agree": 3, "disagree": 0}, "on_each_pair's_order": {"agree": 1, "disagree": 0, "too_close_to_tell": 2}, "mean_difference": 18.9, "mean_absolute_difference_as_percent_of_the_mean_size": 28.4, "mean_absolute_difference_in_changes_between_members_as_percent_of_their_mean_size": null}, "PBEsol against r²SCAN+rVV10": {"on_each_member's_sign": {"agree": 3, "disagree": 0}, "on_each_pair's_order": {"agree": 1, "disagree": 0, "too_close_to_tell": 2}, "mean_difference": 2.77, "mean_absolute_difference_as_percent_of_the_mean_size": 4.2, "mean_absolute_difference_in_changes_between_members_as_percent_of_their_mean_size": null}, "LDA against r²SCAN+rVV10": {"on_each_member's_sign": {"agree": 3, "disagree": 0}, "on_each_pair's_order": {"agree": 1, "disagree": 0, "too_close_to_tell": 2}, "mean_difference": -16.9, "mean_absolute_difference_as_percent_of_the_mean_size": 25.5, "mean_absolute_difference_in_changes_between_members_as_percent_of_their_mean_size": null}}}, {"quantity": "the monoclinic phase's static permittivity normal to the film, with its long axis (when stress-free) at about 55° to the film's normal, its twofold axis at about 55° to the film's normal and the normal within its acute angle", "methods_and_checks": ["DFT, for one domain at 0 K, from structures that the learned potential PET-MAD proposed. Each functional has its own relaxations. Against measurements, the static permittivity of stress-free cells in r²SCAN+rVV10 had errors of −31 to +145% (8 values) in HfO2 and its alloys and −11 to +27% (6 values) in ZrO2 and its alloys."], "members": [{"member": "n = 0 (Hf16Zr16O64)", "note": "In every method the monoclinic cell lies 27 to 32% of the way from the pure phase to the tetragonal phase, so its permittivity can be far from an undistorted one's.", "r²SCAN+rVV10": 21.6, "r²SCAN": 22.0, "PBEsol": 22.1, "LDA": 21.0}, {"member": "n = 1 (Hf16Zr16O63)", "note": "In every method the monoclinic cell lies 28 to 33% of the way from the pure phase to the tetragonal phase, so its permittivity can be far from an undistorted one's.", "r²SCAN+rVV10": 21.2, "r²SCAN": 21.5, "PBEsol": 21.7, "LDA": 20.8}, {"member": "n = 2 (Hf16Zr16O62)", "note": "In every method the monoclinic cell lies 28 to 34% of the way from the pure phase to the tetragonal phase, so its permittivity can be far from an undistorted one's.", "r²SCAN+rVV10": 21.9, "r²SCAN": 21.8, "PBEsol": 22.3, "LDA": 22.5}], "agreement": {"margin": 0.2, "all methods": {"on_each_member's_sign": {"agree": 3, "disagree": 0}, "on_each_pair's_order": {"agree": 1, "disagree": 0, "too_close_to_tell": 2}}, "r²SCAN against r²SCAN+rVV10": {"on_each_member's_sign": {"agree": 3, "disagree": 0}, "on_each_pair's_order": {"agree": 2, "disagree": 0, "too_close_to_tell": 1}, "mean_difference": 0.2, "mean_absolute_difference_as_percent_of_the_mean_size": 1.2, "mean_absolute_difference_in_changes_between_members_as_percent_of_their_mean_size": 71.4}, "PBEsol against r²SCAN+rVV10": {"on_each_member's_sign": {"agree": 3, "disagree": 0}, "on_each_pair's_order": {"agree": 2, "disagree": 0, "too_close_to_tell": 1}, "mean_difference": 0.467, "mean_absolute_difference_as_percent_of_the_mean_size": 2.2, "mean_absolute_difference_in_changes_between_members_as_percent_of_their_mean_size": 14.3}, "LDA against r²SCAN+rVV10": {"on_each_member's_sign": {"agree": 3, "disagree": 0}, "on_each_pair's_order": {"agree": 2, "disagree": 0, "too_close_to_tell": 1}, "mean_difference": -0.133, "mean_absolute_difference_as_percent_of_the_mean_size": 2.5, "mean_absolute_difference_in_changes_between_members_as_percent_of_their_mean_size": 171.4}}}]}